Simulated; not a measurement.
{"formula": "V3S4", "space_group": "C2/m", "property": "magnetic moments under pressure", "method": {"name": "r²SCAN, from cells of slightly less and more volume with the shape and atoms relaxed, at 0 K", "program": "dft", "known_error": "In our tests of r²SCAN on three strongly magnetic metals, the net moment's fall with pressure was within 12% of the measured one in two of them, but three times too small in YFe₂, and in 29 crystals whose d ln m/d ln V was 1 or more, another meta-GGA found no magnetic order in half, and typically differed by a factor of two in the rest."}, "notes": ["r²SCAN can give V, Cr or Mn moments that are too large, or that the real metal lacks, and may then make it far too soft. In one test, on ten metals in which a third or more of the atoms were of those elements and had at least 1 μB, three bulk moduli were 24 to 43% below the measured ones, and the rest within 18%.", "The remaining notes are on the crystal's structure and ground state.", "r²SCAN can give a metal moments that are too large, or that the real one lacks, and can choose the wrong order.", "r²SCAN's large moments on V made several metals' volumes over 5% too large in our tests."], "caution": "The crystal's structure or ground state is in some doubt; see the notes after the results.", "values": {"log_moment_slope_with_log_volume": 0.72, "hydrostatic_bulk_modulus_GPa": 83.0}, "structure": {"cell": {"a": 12.697, "b": 3.401, "c": 6.013, "beta": 116.42}, "sites": [["V", "2a", 0, 0, 0], ["V", "4i", 0.2596, 0, 0.2921], ["S", "4i", 0.1165, 0, 0.4458], ["S", "4i", 0.3645, 0, 0.0232]], "relaxed_in": "r²SCAN", "starting_structure": "a measured one from the Crystallography Open Database"}, "ground_state": {"method": "r²SCAN", "program": "dft", "energy_above_hull_meV_per_atom": 0, "magnetic_order": "antiferromagnetic"}, "notes_on_the_results": {"notes": ["With 2% less and more volume (steps of 0.02 in ln V), and the shape and atoms relaxed, in the same magnetic order, the pressure changes by +1.73 and −1.59 GPa, which is a bulk modulus of 83.0 GPa. Each 1% of volume changes a by 0.33%, b by 0.39% and c by 0.34%, and the angles too.", "The integral of the spin density's size, which is 0.96 μB per atom, changes by −1.49% when squeezed and by +1.37% when stretched, so d ln m/d ln V is 0.72.", "The remaining notes are on the crystal's structure and ground state.", "Its volume ends 6% larger than in the measured structure from which it began, which is beyond the usual error.", "In its magnetic order, a distortion strains the crystal by up to 1.0% and shifts atoms by up to 0.02 Å, which is averaged out in the structure that is given.", "The ground state's bands, in r²SCAN, touch or overlap only slightly, and that functional can close a real gap."]}, "run_times": {"this_property": ["r²SCAN relaxation in a fixed cell, 9 runs (14 atoms, 432 k-points, spin-polarised): from 45 s (1 step) to 3.1 min (4 steps) on 16 vCPUs, summing to 16 min."]}}